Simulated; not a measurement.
{"series": "V in the voids of amorphous diborides", "what_changes": "the metal", "about": "These values are gathered from the members' own records, and the series may have further members that aren't given here. A pair of members is compared in the methods that have both. The methods disagree on it if two put it in opposite orders, each by more than any stated margin, and it's otherwise too close to tell if one is within that margin. Signs are counted likewise. A percentage is null where the mean size is within the margin. Agreement between methods doesn't show that they're right.", "quantities": [{"quantity": "the mean solution energy of an extra atom that was put into a void, against its element, in eV", "methods_and_checks": ["Plane-wave PAW DFT, on paths that a learned potential proposed, in cells of 100 to 120 atoms that learned potentials quenched. The other methods are single points on them, and PBEsol's and RPBE's are scaled to their own volumes. This missed its check. It rests on three loose measurements of Cu's activation energy, with a mark of 25% on average. The last probably includes the energy of solution, and our mean top over the element is 58% under it. We found no value that we could use for amorphous Ta–N, Ta–Si–N, Ti–Si–N, W–N or a carbide. In 32 scored cases in metallic glasses the same barrier was on average 53% off, and too low in all. So these single hops' barriers and rates shouldn't be taken for those of long-range diffusion. No solution energy was checked. Sites differ, so in nitrides and carbides a case's mean solution energy has a standard error of about 0.24 eV (34% of its typical size), and its mean barrier one of 0.23 eV (18%). In other hosts those are 0.16 eV (26%) and 0.18 eV (16%)."], "members": [{"member": "amorphous TiB₂", "note": "In 2 of 6 places it took a host atom's site. Its record has doubts on 3 of 6 places.", "r²SCAN": -1.13, "PBEsol": -1.24, "RPBE": -1.04}, {"member": "amorphous ZrB₂", "note": "In 1 of 6 places it took a host atom's site.", "r²SCAN": -0.08, "PBEsol": -0.17, "RPBE": -0.06}, {"member": "amorphous TaB₂", "PBEsol": -0.96, "RPBE": -0.69}]}, {"quantity": "the mean barrier of the lowest single hop that was found from where it came to rest, in eV", "methods_and_checks": ["Plane-wave PAW DFT, on paths that a learned potential proposed, in cells of 100 to 120 atoms that learned potentials quenched. The other methods are single points on them, and PBEsol's and RPBE's are scaled to their own volumes. This missed its check. It rests on three loose measurements of Cu's activation energy, with a mark of 25% on average. The last probably includes the energy of solution, and our mean top over the element is 58% under it. We found no value that we could use for amorphous Ta–N, Ta–Si–N, Ti–Si–N, W–N or a carbide. In 32 scored cases in metallic glasses the same barrier was on average 53% off, and too low in all. So these single hops' barriers and rates shouldn't be taken for those of long-range diffusion. No solution energy was checked. Sites differ, so in nitrides and carbides a case's mean solution energy has a standard error of about 0.24 eV (34% of its typical size), and its mean barrier one of 0.23 eV (18%). In other hosts those are 0.16 eV (26%) and 0.18 eV (16%)."], "members": [{"member": "amorphous TiB₂", "note": "In 2 of 6 places it took a host atom's site. Its record has doubts on 3 of 6 places.", "r²SCAN": 2.08, "PBEsol": 2.13, "RPBE": 2.01}, {"member": "amorphous ZrB₂", "note": "In 1 of 6 places it took a host atom's site.", "r²SCAN": 2.38, "PBEsol": 2.64, "RPBE": 2.36}, {"member": "amorphous TaB₂", "r²SCAN": 3.06, "PBEsol": 3.06, "RPBE": 2.82}], "agreement": {"margin": 0.05, "all methods": {"on_each_member's_sign": {"agree": 3, "disagree": 0}, "on_each_pair's_order": {"agree": 3, "disagree": 0}}, "PBEsol against r²SCAN": {"on_each_member's_sign": {"agree": 3, "disagree": 0}, "on_each_pair's_order": {"agree": 3, "disagree": 0}, "mean_difference": 0.103, "mean_absolute_difference_as_percent_of_the_mean_size": 4.1, "mean_absolute_difference_in_changes_between_members_as_percent_of_their_mean_size": 26.5}, "RPBE against r²SCAN": {"on_each_member's_sign": {"agree": 3, "disagree": 0}, "on_each_pair's_order": {"agree": 3, "disagree": 0}, "mean_difference": -0.11, "mean_absolute_difference_as_percent_of_the_mean_size": 4.4, "mean_absolute_difference_in_changes_between_members_as_percent_of_their_mean_size": 22.4}}}, {"quantity": "the mean energy at that hop's top, against the guest's element, in eV", "methods_and_checks": ["Plane-wave PAW DFT, on paths that a learned potential proposed, in cells of 100 to 120 atoms that learned potentials quenched. The other methods are single points on them, and PBEsol's and RPBE's are scaled to their own volumes. This missed its check. It rests on three loose measurements of Cu's activation energy, with a mark of 25% on average. The last probably includes the energy of solution, and our mean top over the element is 58% under it. We found no value that we could use for amorphous Ta–N, Ta–Si–N, Ti–Si–N, W–N or a carbide. In 32 scored cases in metallic glasses the same barrier was on average 53% off, and too low in all. So these single hops' barriers and rates shouldn't be taken for those of long-range diffusion. No solution energy was checked. Sites differ, so in nitrides and carbides a case's mean solution energy has a standard error of about 0.24 eV (34% of its typical size), and its mean barrier one of 0.23 eV (18%). In other hosts those are 0.16 eV (26%) and 0.18 eV (16%)."], "members": [{"member": "amorphous TiB₂", "note": "In 2 of 6 places it took a host atom's site. Its record has doubts on 3 of 6 places.", "r²SCAN": 0.95, "PBEsol": 0.9, "RPBE": 0.97}, {"member": "amorphous ZrB₂", "note": "In 1 of 6 places it took a host atom's site.", "r²SCAN": 2.3, "PBEsol": 2.46, "RPBE": 2.3}, {"member": "amorphous TaB₂", "r²SCAN": 2.29, "PBEsol": 2.1, "RPBE": 2.13}], "agreement": {"margin": 0.05, "all methods": {"on_each_member's_sign": {"agree": 3, "disagree": 0}, "on_each_pair's_order": {"agree": 2, "disagree": 0, "too_close_to_tell": 1}}, "PBEsol against r²SCAN": {"on_each_member's_sign": {"agree": 3, "disagree": 0}, "on_each_pair's_order": {"agree": 2, "disagree": 0, "too_close_to_tell": 1}, "mean_difference": -0.0267, "mean_absolute_difference_as_percent_of_the_mean_size": 7.2, "mean_absolute_difference_in_changes_between_members_as_percent_of_their_mean_size": 25.9}, "RPBE against r²SCAN": {"on_each_member's_sign": {"agree": 3, "disagree": 0}, "on_each_pair's_order": {"agree": 2, "disagree": 0, "too_close_to_tell": 1}, "mean_difference": -0.0467, "mean_absolute_difference_as_percent_of_the_mean_size": 3.2, "mean_absolute_difference_in_changes_between_members_as_percent_of_their_mean_size": 13.3}}}]}